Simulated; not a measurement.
{"step": "MoO2Br2* → MoOBr2* + O*", "covered_by": "O*, 22 in the cell, or 16.3 a nm²", "face": "Mo₃Si(110)", "about": "Part of a network of reactions for the thermal atomic layer deposition of Mo3Si on itself. The slab was cut from the crystal at rev-vdW-DF2's lattice (a = 4.891 Å), and is 6.7 Å thick, with its lowest 44% of atoms held and Si outermost. In rev-vdW-DF2 it had the lowest surface energy of 15 endings of 5 low-index faces that aren't polar, each in its smallest cell, at chemical potentials midway between those of the film's equilibria with its two neighbouring solids. In rev-vdW-DF2's tests of this slab with Cl, CO and an adatom, a finer k-mesh than the energies' moved an energy of adsorption by up to 0.008 eV (0.5%), a wider cell (where the site was the same) by 0.005 eV (0.3%), and more held layers by 0.05 eV (3.1%), where the percentages are of those energies' mean size.", "method": "Plane-wave PAW DFT in our DFT code. rev-vdW-DF2 made the structures and vibrations, from starts that learned potentials proposed, and r²SCAN+rVV10, optB88-vdW and RPBE are single points on those structures. optB88-vdW is close kin to rev-vdW-DF2, so their agreement shows little. RPBE has no dispersion, so it binds large fragments too weakly, to the slab and to each other. A star marks what is adsorbed. Energies are electronic, with no zero-point energy unless they say so. PET-MAD ran with D3 dispersion. The slab is Mo48Si24, with its lowest 32 atoms held, in a cell of 1.35 nm² by 25 Å, with a dipole correction. Its k-mesh is 2×2 shifted for structures and 3×3 shifted for energies, which are extrapolated from a Gaussian smearing of 0.2 eV. Each energy had a search for lower electronic states. rev-vdW-DF2's also tested for a magnet, and the other methods have spin only where it found one. In a bond or a structure the slab's atoms are marked (s) and the layer's (l), and z is from the slab's highest atom under the layer alone. Atoms count as bonded within 1.22 times the sum of their covalent radii plus 0.1 Å, and hollows of different stacking aren't told apart. Wavenumbers are with the slab held still, so by the reduced mass the stretch of a bond to one of its atoms is too low, by up to about half where that atom is much the lighter. The layer is held still too, so the stretch of a heavy atom's bond to one of its light atoms can be several times too low. The layer's copies are spectators, and whatever the equation names is added to them. Every structure has that same count, which stay whole on the slab but are arranged anew, and its energy is taken against the layer alone, as its own search arranged it, which needn't be the lowest way. What is added can squeeze the spectators into the rest of a small cell, which can cost more than on a wide face at this coverage. Only a metal atom that is added, bare or in a complex, may bond to spectators, and not if one of its ligands is their like. Any other bond to one counts as another species, and so as another step. Whether such a layer would form, or last at a process's temperature, isn't tested here. Each reactant and product is at its lowest found, in a cell of its own with the whole layer. But MoO2Br2* was sought by landing the free molecule, so a lower form may lie behind a barrier. A path may pass through such a form, and the values still count from the given one.", "the_layer_alone_in_rev-vdW-DF2": {"copies_by_their_bonds": {"O to 2 Mo and 1 Si": 15, "O to 1 Mo and 1 Si": 4, "O to 2 Si": 2, "O to 3 Mo and 1 Si": 1}, "copies_under_a_slab_atom": 1, "it_rebuilds_the_face": "It moves atoms of the slab by up to about 1.4 Å."}, "search": "The learned potential PET-MAD began 36 scans and 80 guesses with the bonds half made, tried tops in 64 further arrangements of the spectators, and refined the lowest.", "known_errors": ["Against 15 barriers of small molecules on Ru, Rh, Ir and NiAl, derived from measurements (three are those of functionals that match molecular beams, one of them RPBE), the mean absolute error was 0.41 eV (46% of the mean size) in rev-vdW-DF2, 0.50 (55%) in r²SCAN+rVV10, 0.35 (39%) in optB88-vdW and 0.16 (18%) in RPBE. On average rev-vdW-DF2 put the 7 from the gas 0.56 eV (77%) too low, the 5 splittings on the surface 0.29 eV (31%) too low and the 3 recombinations 0.28 eV (22%) too high. In rev-vdW-DF2, 29 differences between them of over 0.2 eV (0.87 on average) were 58% off, and 86% had the right sign. So rev-vdW-DF2 missed our pass mark (0.2 eV and 25%, with differences under 50% off and 85% right in sign). RPBE met it. Trends between faces are barely tested. No measured case had a halogen, a precursor or a large ligand, or was on Mo or a silicide.", "In all 26 whole reactions that were checked against tabulated enthalpies (of metal halides, carbonyls and RuO₄), all four methods put the way from the gaseous precursor to the film too far uphill, by a mean 1.6 to 1.9 eV a molecule (47% to 57% of the mean size). Their spread doesn't show this error, and how it's shared among the steps is unknown.", "That check is of clean faces. Among spectators only two values were checked, water's binding among O on Ru and CO's barrier to burning among O on Rh (with 0.44 of a layer, against the measured 0.5), and the mean absolute error was 0.18 eV (20% of the mean size) in rev-vdW-DF2, 0.33 (37%) in r²SCAN+rVV10, 0.18 (21%) in optB88-vdW and 0.27 (30%) in RPBE. These are too few for a pass.", "A lower arrangement may exist. A fragment that is no step's reactant has seldom had such a start.", "Of 161 random states and tops on covered faces, a search twice as long from another seed found one lower by over 0.1 eV for 29 (18%), by 1.12 eV at most, and only a higher one for 25. It found one for 1 of the 2 that had none.", "In 14 random cases with no spin in the narrower cells, VASP's r²SCAN+rVV10 gave the saddles' heights over their two ends within 0.008 eV of this program's on average (1.0% of their mean size), and 0.04 eV at worst."], "outcome": "Its barrier is unknown, which doesn't show that the step is slow. The search with the potential found no path from these reactants to these products. That may mean that the layer leaves it no room or reacts with it, or only that the search failed.", "notes": ["MoO2Br2* is bound differently on the clean face (Mo to 3 Mo and 3 Si; Br to 1 Mo (×2); O to 1 Mo and 1 Si (×2)), so the two faces' values are of unlike states."], "doubts": ["Some of these results are doubtful; see the notes after them."], "notes_on_the_results": {"doubts": ["MoO2Br2*, with the layer, moves an atom of the slab by about 1.69 Å, so it doesn't simply lie on the face as that was cut.", "On PET-MAD 12 of 112 starts of MoO2Br2* broke up, so it may split where it reaches the slab, as most of those starts put it in a ready hole in the layer. Its state is only the lowest that stayed whole.", "On PET-MAD 17 of 112 starts of MoO2Br2* on the clean face broke up, so it may split as it lands. Its state is only the lowest that stayed whole."]}, "run_times": ["a search for a fragment's layers with the learned potential PET-MAD (104 atoms): 3,660 s on 16 vCPUs (AMD EPYC).", "anneals by molecular dynamics, and relaxations with a learned potential, and not DFT (94 atoms): 89 s on one shared H100.", "relaxations with a learned potential, and not DFT (94 atoms): 2 s on one shared H100.", "rev-vdW-DF2 relaxation of a slab in our DFT code, 4 runs (94 atoms): 78 to 118 s each on 16 vCPUs (AMD EPYC).", "rev-vdW-DF2 single point on a slab in our DFT code, with a search for lower electronic states (94 atoms): 411 s on 16 vCPUs (AMD EPYC).", "a search for a fragment's poses with the learned potential PET-MAD (77 atoms): 1,383 s on 16 vCPUs (AMD EPYC).", "a search for a step's saddles with the learned potential PET-MAD, 2 runs (77 to 99 atoms): 797 to 2,389 s each on 16 vCPUs (AMD EPYC, Intel Xeon).", "a search for a fragment's poses among spectators with the learned potential PET-MAD (99 atoms): 1,422 s on 16 vCPUs (Intel Xeon)."]}